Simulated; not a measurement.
{"formula": "MgWRh2", "space_group": "P4/mmm", "property": "Bader charges", "method": {"name": "r²SCAN, with Bader's analysis of the density", "program": "our DFT code", "known_error": "In our tests on over 100 crystals, our DFT code's and VASP's mean charges of an element differed by 0.01 e in the median, and by about 0.3 e at most, in perchlorates, where our DFT code's match a calculation with all the electrons."}, "notes": ["A Bader charge is not an oxidation state: in a salt it's usually smaller, and in an alloy it also counts how the atoms share the space.", "Our own script averages the atoms' charges, and gives any maximum of the density on a bond between two like atoms of a non-metal or metalloid to those atoms.", "Electrons between the atoms, as in an electride, count as an atom's unless the density has a maximum there.", "The values leave out spin–orbit coupling."], "values": {"mean_charges_e": {"Mg": 1.57, "W": 0.85, "Rh": -1.21}, "mean_basin_volumes_Å3": {"Mg": 5.2, "W": 13.8, "Rh": 20.0}}, "structure": {"cell": {"a": 2.869, "c": 7.168}, "sites": [["Mg", "1a", 0, 0, 0], ["W", "1b", 0, 0, 0.5], ["Rh", "2h", 0.5, 0.5, 0.2548]], "relaxed_in": "r²SCAN", "starting_structure": "a calculated one from the Alexandria database"}, "ground_state": {"method": "r²SCAN", "program": "our DFT code", "energy_above_hull_meV_per_atom": 51, "magnetic_order": "none"}, "run_times": {"this_property": ["Our DFT code, r²SCAN single point with Bader charges (4 atoms, 3,468 k-points): 15 s on 4 vCPUs (AMD EPYC)."]}}